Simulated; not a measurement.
{"formula": "Pd4Si", "space_group": "Fdd2", "property": "optical response and colour of a metal", "method": {"name": "r²SCAN", "program": "dft", "known_error": "In our tests on 21 metals, its reflectance near 633 nm missed the measured one by 4 percentage points in the median, but by 19 to 28 in copper, TiN and AuAl₂, and in an earlier test by 38 in VN."}, "notes": ["The spectrum is that of independent particles, without local fields or spin–orbit coupling. The free electrons' damping isn't calculated, but taken as 0.1 eV. The transitions between bands are smeared by 0.1 eV, and their lifetimes, which would smooth peaks and dips, are left out.", "A reflectance is a flat surface's at normal incidence, and the colour is that of its mirror reflection in daylight. They and ε are means over polarisations. The film is free-standing and has that mean ε, and the sunlight is AM1.5G. The sphere is far smaller than the wavelength, and a value for a range is a mean over photon energy.", "The lowest plasmon is taken as the first energy at which ε₁ rises through zero with an ε₂ under 2, or under 5 if that zero is sharp."], "caution": "The crystal's structure or ground state is in some doubt; see the notes after the results.", "values": {"unscreened_plasma_energy_of_free_electrons_eV": 4.46, "least_unscreened_plasma_energy_over_polarisations_eV": 4.03, "polarisation_of_plasmon_and_onset": "along a", "lowest_plasmon_eV": null, "interband_onset_eV": null, "reflectance_percent": {"450 nm": 51, "550 nm": 55, "633 nm": 58, "650 nm": 59}, "permittivity_at_633_nm": {"ε1": -5.2, "ε2": 19}, "interband_ε2": {"0.5 eV": 50, "0.75 eV": 23, "1 eV": 25, "1.25 eV": 25, "1.5 eV": 24, "2 eV": 18, "3 eV": 11, "5 eV": 5.2}, "plasmonic_quality_−ε1/ε2_at_633_nm": 0.28, "colour_CIELAB": {"L*": 79, "a*": 0, "b*": 4, "C*": 4}, "sunlight_absorbed_by_an_opaque_piece_percent": 39, "daylight_through_a_10_nm_film_percent": 27, "width_of_hyperbolic_range_eV": 0.0, "absorption_of_a_small_sphere_in_water_um2_per_um3": {"400 to 700 nm": 19, "700 to 1350 nm": 5.7}, "mean_interband_ε2_from_800_to_2500_nm": 27}, "structure": {"cell": {"a": 9.591, "b": 10.542, "c": 6.023}, "sites": [["Pd", "16b", 0.0696, 0.1157, 0], ["Pd", "16b", 0.1171, 0.1882, 0.5657], ["Si", "8a", 0, 0, 0.65]], "relaxed_in": "r²SCAN", "starting_structure": "a calculated one from the Alexandria database"}, "ground_state": {"method": "r²SCAN", "program": "dft", "energy_above_hull_meV_per_atom": 83, "magnetic_order": "none"}, "notes_on_the_results": {"notes": ["The free electrons' plasma energy is 4.46 eV (5.0 along a, 4.3 along b and 4.0 along c). The plasmon is given for light polarised along a, where the crystal conducts best. That polarisation's ε₁ first rises through zero at 5.38 eV, but with an ε₂ of 4.7 that is too damped to count as a plasmon. With such a loss a zero counts only if its width is under a fifth of its energy, and this one's width is 3.73 eV. That polarisation has no plasmon up to 24 eV.", "For light polarised along a, the ε₂ of the transitions between bands is already over 1 at 0.3 eV, the lowest energy that is looked at, so no onset is given.", "At 633 nm, depending on the polarisation, it reflects 56% along a, 59% along b and 61% along c, a contrast of 5 points.", "The absorption of a small sphere of it in water has no strong, clear peak between 0.5 and 5 eV, but rises to 77 μm² per μm³ by 5 eV. The sphere's plasmon needs ε₁ near −3.5 and a small ε₂.", "From 5.88 eV to 7.47 eV, ε₁ is negative for one polarisation and positive for another, and that is the widest of several such stretches. But to count as hyperbolic it has to be larger in size than ε₂ in both, and no such range is 0.05 eV wide. Within that stretch it comes nearest at 6.76 eV, where ε is −0.55 + 3.8i along a, −0.67 + 4.3i along b and 0.63 + 4.4i along c.", "The remaining notes are on the crystal's structure and ground state.", "Another structure of this formula, one from Alexandria in space group Cmmm, lies 63 meV per atom below the crystal."]}, "run_times": {"this_property": ["r²SCAN single point with independent-particle optics (10 atoms, 384 k-points, 192-point k-mesh for the optics, 165 bands, k·p interpolation between the k-points): 2.4 min on 4 vCPUs (AMD EPYC)."]}}